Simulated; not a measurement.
{"material": "amorphous Ge₂₆P₁₄Si₇Te₅₃", "nominal_atomic_percent": {"Ge": 26.0, "P": 14.0, "Si": 7.0, "Te": 53.0}, "how_its_cells_were_made": "A learned potential (a NEP) cooled 6 melts of about 100 atoms (starting temperature 1200 K) at 0.7 K/ps, under 0.3 GPa, and another, PET-MAD, annealed them. VASP, in r²SCAN+rVV10 without spin, then relaxed each glass's atoms and volume at 0 K. The melts were cooled under a load, which was chosen to bring six trial glasses near their measured densities. So fast a quench leaves more disorder than a real glass has, and the composition may really crystallise or unmix.", "cell": "Number 3 of 6. One cell's values scatter about the glass's.", "atoms_in_the_cell": {"Ge": 26, "P": 14, "Si": 7, "Te": 53}, "structure": {"method": "A learned potential's quench, last relaxed in r²SCAN+rVV10 by our DFT code.", "cubic_cell_side_angstrom": 14.603, "positions_angstrom": {"Ge": [[6.32, 5.11, 14.47], [8.08, 14.06, 7.55], [4.09, 7.17, 1.96], [3.06, 11.77, 6.82], [0.17, 12.71, 9.35], [6.47, 12.31, 4.46], [8.55, 11.13, 11.61], [4.06, 12.76, 3.44], [8.53, 5.76, 3.12], [12.01, 9.33, 3.97], [13.75, 7.57, 3.63], [13.95, 2.55, 10.44], [8.94, 9.01, 1.91], [13.78, 9.32, 7.65], [5.2, 6.15, 7.74], [6.72, 10.14, 7.25], [1.33, 0.62, 1.4], [9.34, 2.47, 11.85], [2.95, 4.01, 14.26], [2.35, 8.71, 2.94], [11.85, 12.99, 6.76], [1.34, 5.78, 8.52], [4.02, 2.54, 7.49], [12.65, 9.82, 11.62], [2.96, 0.6, 8.61], [12.1, 13.98, 12.01]], "P": [[4.42, 13.37, 7.96], [11.03, 0.65, 0.75], [10.31, 2.47, 1.82], [9.42, 13.93, 0.1], [11.44, 5.38, 11.01], [9.83, 5.63, 14.56], [12.5, 1.06, 13.75], [10.94, 12.45, 3.12], [12.97, 4.19, 12.05], [5.93, 13.96, 6.45], [9.67, 4.29, 10.23], [10.68, 6.66, 12.71], [11.47, 2.87, 13.01], [8.43, 4.15, 13.71]], "Si": [[5.51, 12.69, 9.9], [12.32, 14.05, 2.3], [8.31, 2.7, 0.82], [11.33, 3.96, 0.41], [9.01, 13.09, 2.15], [12.68, 6.19, 9.15], [8.96, 7.78, 11.74]], "Te": [[3.0, 4.76, 2.14], [13.32, 11.13, 5.35], [14.42, 7.61, 10.22], [9.57, 8.88, 4.63], [11.68, 7.44, 7.23], [0.86, 1.86, 3.63], [11.11, 11.75, 12.96], [5.34, 1.58, 5.49], [9.36, 11.93, 6.77], [1.17, 8.07, 5.25], [12.61, 5.22, 3.89], [3.86, 0.05, 1.53], [7.93, 0.04, 3.75], [0.45, 10.71, 12.77], [0.43, 0.25, 7.88], [2.37, 4.12, 6.24], [4.6, 5.49, 5.28], [3.31, 1.0, 11.13], [7.38, 7.54, 7.47], [6.47, 7.64, 3.14], [7.53, 14.17, 10.12], [0.21, 13.34, 11.96], [11.14, 0.64, 9.97], [12.94, 0.88, 4.27], [12.96, 3.85, 8.28], [11.62, 10.52, 1.63], [7.78, 9.12, 13.42], [4.46, 9.93, 5.7], [3.37, 7.5, 8.93], [13.58, 4.28, 1.44], [9.84, 9.28, 10.0], [3.1, 10.96, 1.78], [5.87, 10.24, 9.83], [0.42, 7.92, 1.36], [7.69, 5.77, 10.94], [14.34, 13.12, 1.16], [2.07, 13.39, 5.07], [7.27, 0.68, 14.33], [8.59, 5.13, 5.74], [1.87, 10.79, 8.95], [2.75, 5.98, 12.57], [9.05, 1.87, 7.69], [3.59, 8.17, 14.2], [10.06, 2.79, 5.32], [0.99, 2.3, 13.93], [12.45, 11.57, 9.04], [6.7, 3.79, 2.38], [4.12, 12.98, 11.93], [1.82, 3.78, 10.38], [7.37, 11.27, 1.68], [5.18, 2.93, 13.41], [12.42, 8.01, 13.77], [5.55, 3.9, 9.08]]}}, "density": {"method": "The volume that VASP's r²SCAN+rVV10 gave after the learned potential's quench.", "known_error": "It was about 4% under the measured density in 32 chalcogenide glasses and films.", "g_per_cm3": 4.95}, "thermal_conductivity": {"method": "Calculated by the harmonic theory of Allen and Feldman, in r²SCAN+rVV10 without spin, by our plane-wave PAW DFT code. That relaxed the cell's atoms again at its volume, to 0.003 eV/Å, and found its force constants by perturbation theory, at 300 eV and Γ. They were interpolated to 4×4×4 wavevectors. The long-ranged forces of the Born charges are left out in this cell, where the filled and empty levels at that k-point, which may be a defect's, lie within 0.5 eV, and the levels there are smeared by 0.05 eV. A mode's diffusivity sums its couplings to the others by the heat flux, and we gave that sum's delta function a Gaussian's standard deviation of 0.37 meV, which is four spacings of the lower half of the modes. The modes have Bose–Einstein statistics, and the structure is frozen at every temperature. Anharmonicity, the long free paths of sound waves, any electrons' heat and a film's interfaces are left out.", "known_error": "It usually reads low, and it failed its check on changes. For about 35 chalcogenide glasses and films at room temperature, it gave a median of about 0.75 of the measured value, and 0.6 to 1.15 for eight in ten. Most bulk selenides read about 0.7, as did Ge₂Sb₂Te₅, the best-measured film, while one laboratory's films and two Te-rich glasses mostly read high. It followed the changes among bulk Ge–Ga–Se glasses, but among like tellurides it did worse than assuming none. Other temperatures are unchecked, and many such glasses soften or crystallise below 600 K.", "at_300_k_w_per_m_k": 0.134, "along_x_y_and_z_at_300_k_w_per_m_k": [0.14, 0.149, 0.114], "by_temperature_w_per_m_k": {"100 K": 0.125, "150 K": 0.131, "200 K": 0.133, "250 K": 0.134, "300 K": 0.134, "400 K": 0.135, "500 K": 0.135, "600 K": 0.135}}, "run_times": ["r²SCAN+rVV10 relaxation, perturbation theory and Allen–Feldman sums in our DFT code (100 atoms): 890 s on 16 vCPUs (AMD EPYC)."]}